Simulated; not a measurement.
{"step": "CNH* → CN* + H*", "face": "Ni(111)", "about": "Part of a network of reactions for the thermal atomic layer deposition of Ni on itself. The slab was cut from the crystal at rev-vdW-DF2's lattice (a = 3.497 Å), and is 6.1 Å thick, with its lowest 50% of atoms held. It's a magnet in rev-vdW-DF2, with up to 0.7 μB on an atom, and the learned potentials that proposed its structures take no spin. In rev-vdW-DF2's tests of this slab with Cl, CO and an adatom, a finer k-mesh than the energies' moved an energy of adsorption by up to 0.01 eV (0.8%), a wider cell (where the site was the same) by 0.007 eV (0.4%), and more held layers by 0.01 eV (0.6%), where the percentages are of those energies' mean size. r²SCAN+rVV10 makes the clean slab a stronger magnet than rev-vdW-DF2 does (0.81 μB an atom against 0.65), and can stand apart on it: counted from CH₄ and H₂, it puts a C atom 0.48 eV higher, against at most 0.13 on the pure metals without spin.", "method": "Plane-wave PAW DFT in our DFT code. rev-vdW-DF2 made the structures and vibrations, from starts that learned potentials proposed, and r²SCAN+rVV10, optB88-vdW and RPBE are single points on those structures. optB88-vdW is close kin to rev-vdW-DF2, so their agreement shows little, and RPBE has no dispersion, so it binds large fragments too weakly. A star marks what is adsorbed. Each fragment is alone in its cell on a clean face, where a film that grows is crowded and rough. Energies are electronic, with no zero-point energy unless they say so. The slab is Ni64, with its lowest 32 atoms held, in a cell of 0.85 nm² by 22.5 Å, with a dipole correction. Its k-mesh is 2×2 shifted for structures and 3×3 shifted for energies, which are extrapolated from a Gaussian smearing of 0.2 eV. Each energy had a search for lower electronic states. rev-vdW-DF2's also tested for a magnet, and the other methods have spin only where it found one. Wavenumbers are with the slab held still, so by the reduced mass the stretch of a bond to one of its atoms is too low, by up to about half where that atom is much the lighter. Reactants and products are each at their lowest found, and apart, from runs that aren't among those timed here. Atoms count as bonded within 1.22 times the sum of their covalent radii plus 0.1 Å, and hollows of different stacking aren't told apart.", "search": "The learned potential PET-MAD began 18 scans and 40 guesses with the bonds half made, and refined the lowest, which it also tried at 24 other places. Another learned potential climbed from 32 copies of the lowest tops. DFT tried 3 of the lowest paths, and a lower one may exist. Moves between sites and conformers are taken to be faster than the step. One calculator jumped between all these structures, which is the likely cause of any warning on its trajectory's energy.", "known_errors": ["Against 15 barriers of small molecules on Ru, Rh, Ir and NiAl, derived from measurements (three are those of functionals that match molecular beams, one of them RPBE), the mean absolute error was 0.41 eV (46% of the mean size) in rev-vdW-DF2, 0.50 (55%) in r²SCAN+rVV10, 0.35 (39%) in optB88-vdW and 0.16 (18%) in RPBE. On average rev-vdW-DF2 put the 7 from the gas 0.56 eV (77%) too low, the 5 splittings on the surface 0.29 eV (31%) too low and the 3 recombinations 0.28 eV (22%) too high. In rev-vdW-DF2, 29 differences between them of over 0.2 eV (0.87 on average) were 58% off, and 86% had the right sign. So rev-vdW-DF2 missed our pass mark (0.2 eV and 25%, with differences under 50% off and 85% right in sign). RPBE met it. Trends between faces are barely tested. No measured case had a halogen, a precursor or a large ligand, or was on Mo or a silicide.", "A random 162 steps were searched again on PET-MAD alone, about three times as hard and from another seed. In rev-vdW-DF2 its top was over 0.1 eV lower (about 14% of a typical barrier) in 24, and that much higher in 11. Only 10 of the lower ones were converged saddles that lead to the products, and those were at most 0.5 eV lower.", "As a test of the program alone, VASP made r²SCAN+rVV10 single points on the same structures for 1099 steps of smaller fragments without spin. Its barriers differed from our DFT code's by a mean 0.004 eV (0.6% of their mean size), and by at most 0.03."], "outcome": "The top is a saddle that was converged on DFT's forces, with a negative curvature along its mode. DFT relaxations from its two sides gave the structures before and after it. Those could stop at 0.05 eV/Å, so either may be a shelf and no true minimum.", "top_above_the_reactants_eV": {"rev-vdW-DF2": 1.05, "r²SCAN+rVV10": 0.89, "optB88-vdW": 1.09, "RPBE": 1.18, "range": "0.29 eV, 28% of their mean size (0.20 eV without RPBE)"}, "reaction_energy_eV": {"rev-vdW-DF2": 0.0, "r²SCAN+rVV10": -0.34, "optB88-vdW": 0.05, "RPBE": 0.26, "range": "0.60 eV, 369% of their mean size (0.39 eV without RPBE)", "signs": "differ"}, "rates": {"about": "By transition-state theory, at kT/h over the highest in free energy of the top and the two sides, with no tunnelling, diffusion or count of equivalent paths. Where two fragments meet, a constant is per site, and is to be multiplied by both coverages. The adsorbate's atoms vibrate harmonically on a rigid slab, with imaginary modes and those under 50 cm⁻¹ raised to that, which understates the entropy of what is loosely bound.", "°C": [200, 300, 400], "forward": {"rev-vdW-DF2_zero_point_change_to_the_top_eV": -0.16, "rev-vdW-DF2_prefactor_over_the_top_at_300_°C_per_s": "4.1e+12", "log10_rate_constant_per_s": {"rev-vdW-DF2": [3.1, 4.8, 6.0], "r²SCAN+rVV10": [4.7, 6.1, 7.1], "optB88-vdW": [2.7, 4.4, 5.7], "RPBE": [1.7, 3.6, 5.0], "range": [3.0, 2.5, 2.1], "range_without_RPBE": [2.0, 1.7, 1.4]}}, "backward": {"rev-vdW-DF2_zero_point_change_to_the_top_eV": -0.08, "rev-vdW-DF2_prefactor_over_the_top_at_300_°C_per_s": "4.2e+13", "log10_rate_constant_per_s": {"rev-vdW-DF2": [3.2, 5.1, 6.5], "r²SCAN+rVV10": [1.3, 3.5, 5.1], "optB88-vdW": [3.3, 5.2, 6.5], "RPBE": [4.6, 6.3, 7.5], "range": [3.3, 2.8, 2.4], "range_without_RPBE": [2.0, 1.7, 1.4]}}}, "in_rev-vdW-DF2": {"apart": {"CNH*": "C to 3 Ni", "CN*": "C to 3 Ni; N to 3 Ni", "H*": "H to 3 Ni"}, "along_the_path": {"before": {"eV_against_the_top_on_the_structures_mesh": -1.04, "parting_N2–H3_Å": 1.02, "bonded": "C to 3 Ni"}, "top": {"eV_against_the_top_on_the_structures_mesh": 0.0, "parting_N2–H3_Å": 1.38, "bonded": "C to 3 Ni; N to 1 Ni; H to 1 Ni"}, "after": {"eV_against_the_top_on_the_structures_mesh": -0.86, "parting_N2–H3_Å": 3.09, "bonded": "C to 3 Ni; N to 1 Ni; H to 3 Ni"}}, "at_the_top": {"bonds_to_the_slab_Å": {"C1–Ni(s)": [1.83, 2.03, 2.06], "N2–Ni(s)": [2.24], "H3–Ni(s)": [1.71]}, "own_bonds_Å": {"C1–N2": 1.23}, "bader_charge_e": -0.55, "bader_charges_e": {"C1": 0.4, "N2": -1.06, "H3": 0.12}, "work_function_eV": {"clean": 5.33, "with_it": 5.56}, "d_band_centre_of_the_bonded_atoms_when_clean_eV": -1.46, "moment_of_the_cell_μB": {"clean": 41.45, "with_it": 40.42}, "largest_move_of_a_slab_atom_Å": 0.11, "wavenumbers_cm-1": "1204i 94 187 241 355 384 419 1244 1663", "structure_Å": "C1 0.00 0.00 1.34; N2 -0.62 -0.77 2.08; H3 -1.21 -1.78 1.35; Ni(s) -0.15 -1.55 0.03; Ni(s) -1.41 0.72 0.03; Ni(s) 1.12 0.72 0.09"}}, "run_times": ["a search for a fragment's poses with the learned potential PET-MAD (67 atoms): 147 s on 16 vCPUs (Intel Xeon).", "a search for a step's saddles with the learned potential PET-MAD (67 atoms): 362 s on 16 vCPUs (Intel Xeon).", "rev-vdW-DF2 search for a saddle and its ends in our DFT code, with the learned potential PET-MAD choosing the steps (67 atoms): 1,130 s on 16 vCPUs (AMD EPYC).", "rev-vdW-DF2 relaxation of a slab in our DFT code (64 atoms): 78 s on 16 vCPUs (AMD EPYC).", "rev-vdW-DF2 single point on a slab in our DFT code, with a search for lower electronic states, 3 runs (64 to 67 atoms): 145 to 185 s each on 16 vCPUs (AMD EPYC, Intel Xeon).", "r²SCAN+rVV10 single point on a slab in our DFT code, with a search for lower electronic states, 2 runs (64 to 67 atoms): 409 to 550 s each on 16 vCPUs (AMD EPYC, Intel Xeon).", "optB88-vdW single point on a slab in our DFT code, with a search for lower electronic states, 2 runs (64 to 67 atoms): 158 to 264 s each on 16 vCPUs (AMD EPYC, Intel Xeon).", "RPBE single point on a slab in our DFT code, with a search for lower electronic states, 2 runs (64 to 67 atoms): 235 to 316 s each on 16 vCPUs (Intel Xeon).", "searches for saddles and their ends with a learned potential, and not DFT (67 atoms): 6 s on one shared H100.", "rev-vdW-DF2 force constants of an adsorbate by finite differences in our DFT code (67 atoms): 334 s on 16 vCPUs (AMD EPYC)."]}